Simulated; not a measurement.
{"formula": "FePt", "space_group": "P4/mmm", "property": "relaxed structure and ground state", "method": {"name": "MS2", "program": "VASP 6.6.1", "in_general": "The crystal is relaxed with density functional theory in VASP, a plane-wave PAW code, using MS2, a meta-GGA functional, with spin. DFT starts from a learned potential's guess (PET-MAD or PET-OMat) where that lies near the starting structure, and from the starting structure too where the guess goes far. A few collinear magnetic orders are tried wherever a moment survives, and the relaxation keeps the starting symmetry unless such an order lowers it. All this is at 0 K, for perfectly ordered crystals, without zero-point energy, spin–orbit coupling, a Hubbard U or long-range dispersion forces. VASP gives the energies, forces and stresses, and our own optimiser moves the atoms and the cell, with the stress corrected for the finite cutoff. In our tests, runs on one structure settled in states up to 0.17 eV per atom apart, and volumes were up to 8% too small.", "caveats": ["In our tests on magnetic metals, MS2's runs in VASP on one structure settled in states up to 0.17 eV per atom apart."]}, "structure": {"cell": {"a": 2.721, "c": 3.653}, "sites": [["Fe", "1a", 0, 0, 0], ["Pt", "1d", 0.5, 0.5, 0.5]], "relaxed_in": "MS2", "starting_structure": "a measured one from the Crystallography Open Database", "before_relaxation": {"space_group": "P4/mmm", "cell": {"a": 2.722, "c": 3.7}, "sites": [["Fe", "1a", 0, 0, 0], ["Pt", "1d", 0.5, 0.5, 0.5]]}}, "values": {"volume_Å3_per_atom": 13.52, "density_g_per_cm3": 15.41, "formation_energy_eV_per_atom": -0.273, "band_gap_eV": 0.0, "magnetic_order": "antiferromagnetic", "net_spin_moment_μB_per_formula_unit": 0.0, "largest_atomic_spin_moment_μB": 3.09}, "measured": ["Measured at an unlisted temperature: a = 2.722 Å and c = 3.700 Å (Yuasa et al., Journal of the Physical Society of Japan 63, 3129, 1994; COD 1540807). The relaxed volume is 1.3% smaller."], "notes_on_the_results": {"notes": ["Relaxed FePt: space group P4/mmm, 2 atoms in the primitive cell, 13.52 Å³ per atom, 15.41 g/cm³", "Neighbours: Fe has 8 Pt at 2.65 Å and 4 Fe at 2.72 Å [cuboctahedron]. Pt has 8 Fe at 2.65 Å and 4 Pt at 2.72 Å [cuboctahedron].", "Formation energy: −0.273 eV per atom, from ferromagnetic bcc Fe (space group Im-3m) and fcc Pt (space group Fm-3m).", "Magnetism: antiferromagnetic, with no net moment. Spins are opposed in half of the Fe–Fe pairs at 2.72 Å and in none at 3.65 Å. The spins form alternating (100) layers, 2.7 Å apart. The moments within atomic spheres, whose radii are about 0.4 of each atom's shortest bond and so grow with it, are Fe ±3.09 μB.", "This is the lowest state found from ten collinear starts. On the structure relaxed from parallel spins, rougher runs with fewer k-points give the states these energies in meV per Fe, by the share of Fe–Fe pairs that are opposed: none at 2.70 Å, all at 3.72 Å and none at 3.82 Å, −18.7; this order (half at 2.70 Å, none at 3.72 Å and all at 3.82 Å), −3.8; parallel, 0; none at 2.70 Å, half at 3.72 Å and none at 3.82 Å, +8.7; all at 2.70 Å, all at 3.72 Å and none at 3.82 Å, +23. With each relaxed and with the full k-points, this state lies 12.2 meV per Fe below parallel spins. The order that is lowest in the list was relaxed too, and ended clearly higher. The list leaves out further states, from +121 up.", "This order strains the crystal by up to 1.0%, which is averaged out in the structure above.", "Band gap (MS2): none, so it is a metal. The density of states at the Fermi level, averaged over about 0.1 eV, is 0.61 per eV per atom."]}, "run_times": {"this_calculation": ["VASP, MS2 single point, 16 runs (light settings): from 59 s (2 atoms, 150 k-points, spin-polarised) to 21 min (8 atoms, 392 k-points, spin-polarised) on 4 vCPUs (AMD EPYC), summing to 91 min.", "VASP, MS2 single point (8 atoms, 360 k-points, spin-polarised, light settings): 9.0 min on 16 vCPUs (AMD EPYC).", "The learned potential PET-OMat, finite-difference Hessian to precondition DFT's relaxation, 6 runs: from 8 s (2 atoms) to 11 s (4 atoms) on 4 vCPUs (AMD EPYC), summing to 57 s.", "VASP, MS2 relaxation, 6 runs (spin-polarised): from 5.1 min (2 atoms, 1,694 k-points, 3 steps) to 28 min (4 atoms, 1,960 k-points, 3 steps) on 16 vCPUs, summing to 78 min.", "VASP, MS2 single point with band energies (4 atoms, 1,960 k-points, bands at 330 k-points, spin-polarised): 17 min on 16 vCPUs (AMD EPYC).", "Together these used 34 vCPU-hours."]}}